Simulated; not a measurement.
{"formula": "TaRhSi", "space_group": "Pnma", "property": "electric field gradients and quadrupole couplings", "method": {"name": "r²SCAN", "program": "dft", "known_error": "In our tests on 74 crystals, 83 quadrupole couplings of various elements lay typically 10% from the measured ones, and within 25% four times in five, though small ones can be far off."}, "notes": ["The gradients are for atoms at rest. Vzz is the tensor's principal value of largest size. A coupling is the size of eQVzz/h, for the isotope's tabulated quadrupole moment Q (Stone, IAEA, INDC(NDS)-0833, 2021).", "Spin–orbit coupling is left out, which can move the gradients at and beside Ta. In our tests it moved some heavy elements' by next to nothing, and Bi's in Bi₂Se₃ by over half."], "caution": "Some of these results are doubtful; see the notes after them.", "values": {"sites": {"Ta": {"Vzz_1e21_V_per_m2": -11.6, "asymmetry": 0.3, "Vzz_axis": "towards a neighbouring Rh", "isotope": "181Ta", "quadrupole_coupling_size_MHz": 891, "highest_NQR_line_MHz": 189}, "Rh": {"Vzz_1e21_V_per_m2": 1.47, "asymmetry": 0.22}, "Si": {"Vzz_1e21_V_per_m2": -0.73, "asymmetry": 0.64}}}, "structure": {"cell": {"a": 6.378, "b": 3.738, "c": 7.292}, "sites": [["Ta", "4c", 0.0254, 0.25, 0.1728], ["Rh", "4c", 0.1443, 0.25, 0.564], ["Si", "4c", 0.2679, 0.25, 0.8755]], "relaxed_in": "r²SCAN", "starting_structure": "a measured one from the Crystallography Open Database"}, "ground_state": {"method": "r²SCAN", "program": "dft", "energy_above_hull_meV_per_atom": 0, "magnetic_order": "none"}, "notes_on_the_results": {"notes": ["By Löwdin's projections, Ta's d orbitals hold 4.07 electrons, and dxy + dx²−y² − (dxz + dyz)/2 − dz² is −0.08, with z along the axis of Vzz. These counts move charge from anions to cations, so they compare only between sites with like neighbours, and to about 0.03 electron. A positive imbalance makes Vzz more positive, but uneven p orbitals, which aren't counted, often outweigh it.", "At Rh and Si, a coarser mesh of k-points may change the gradient by up to a quarter, or by 0.04 × 10²¹ V/m² where it is small."]}, "run_times": {"this_property": ["r²SCAN single point with electric field gradients (12 atoms, 1,008 k-points): 10 s on 16 vCPUs (AMD EPYC).", "r²SCAN single point with electric field gradients (12 atoms, 500 k-points): 12 s on 4 vCPUs (AMD EPYC).", "r²SCAN single point (12 atoms, 500 k-points): 23 s on 4 vCPUs (AMD EPYC).", "Together these used 5.0 vCPU-minutes."]}}